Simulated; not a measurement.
{"molecule": "RuCl2(CO)", "what": "The cross section and rate for the ionisation of carbonyldichlororuthenium by electrons, with its polarisability, in the gas", "formula": "CCl2ORu", "ligands": {"CO": "carbonyl"}, "about": "Each species is calculated as one molecule in vacuum, in its lowest form found. Molecules are chosen to fill series, and some have never been made.", "series": ["The ions of MCl2(CO), in the gas", "The ions of Ru(CO)X2, in the gas", "The ions of RuClₙ(CO), in the gas", "The ions of RuCl2(CO)ₙ, in the gas"], "method": {"structure": "The lowest form found of the neutral, a triplet, from starts that the learned potential OrbMol-v2 proposed. It was relaxed in ωB97X-D3(BJ), in PySCF.", "cross_section": "The binary-encounter-Bethe (BEB) model of Kim and Rudd (Phys. Rev. A 50, 3954), a formula with no fitted constant, on the binding and kinetic energies of Hartree–Fock orbitals from PySCF 2.15.1. Those are in def2-TZVP. The level with the largest share (92%) of the orbital that ωB97X-D3(BJ)'s ion lacks is moved to ωB97M-V's vertical ionisation energy, as is any that lies above that, and the others keep Hartree–Fock's energies, which are often too deep. The rates depend strongly on those levels, so they're rougher than the peak. It's the total over all the ions that a collision gives, but leaves out excitation followed by autoionisation. Orbitals of like energies are listed together. Atoms beyond Ne have that basis uncontracted, and SBKJC core potentials, after Huo and Kim (Chem. Phys. Lett. 319, 576). Ionisation from those cores is left out.", "on_G₀W₀'s_levels": "The same sum, on ωB97X-D3(BJ)'s orbitals in that basis, with their binding energies from PySCF's G₀W₀ (density-fitted, by analytic continuation), and with no level moved. Each estimates a band of the photoelectron spectrum, without spin–orbit coupling, though beyond about 20 eV a real band often breaks up into satellites. Levels that DFT puts deeper than 40 eV only keep DFT's energies, and are marked so. A level's make-up is Löwdin's, in the free atoms' orbitals. Each spin has levels of its own, which only roughly stand for the ion's multiplets.", "dipole_and_polarisability": "ωB97M-V without its VV10 term, in PySCF, with all electrons in x2c-TZVPPall and diffuse functions. The polarisability is the electronic part alone, from the dipole in small static fields."}, "checks_against_measurements": ["On 1 measured peak cross section of a transition metal's compound, BEB on Hartree–Fock's levels is off by 0.30 Å² (2.0%), but that is too few to judge. BEB on G₀W₀'s levels is off by 9.7%.", "The rates, and the cross sections away from the peak, aren't checked.", "On 23 measured first photoelectron bands of transition metals' compounds (mostly closed shells), G₀W₀ is off by a mean of 0.25 eV (2.6%) and at most 0.7 eV, which passes the limit of 5% that was set beforehand. Their deeper levels aren't checked.", "On 16 measured polarisabilities (of hydrides, halides, three metallocenes and OsO4), ωB97M-V is off by a mean of 0.31 Å³ (3.6%), which passes the limit of 6% that was set beforehand, as do its trends. It had no case like this one, so this counts as unchecked."], "vertical_ionisation_energy_eV": {"ωB97M-V": 9.62, "PBE0-D3(BJ)": 9.41, "r²SCAN-D4": 9.2, "B2GP-PLYP-D3(BJ)": 9.43, "CCSD(T)": 9.5}, "Hartree–Fock_orbitals_[binding_eV,kinetic_eV,electrons]": [[10.6, 44.1, 1, "moved to the ionisation energy"], [11.2, 37.0, 1], [11.5, 35.1, 1], [12.1, 23.3, 1], [12.5, 22.8, 4], [12.6, 26.2, 2], [13.2, 65.0, 1], [13.4, 42.5, 1], [14.6, 68.1, 1], [14.7, 27.5, 1], [14.7, 46.8, 1], [15.8, 57.7, 1], [16.1, 49.2, 1], [16.7, 61.6, 1], [18.9, 52.1, 4], [19.6, 56.1, 2], [23.3, 68.8, 2], [28.8, 15.4, 4], [42.4, 77.9, 2], [60.0, 60.6, 2], [62.2, 59.4, 1], [64.7, 60.0, 2], [66.0, 59.9, 1], [88.6, 37.4, 1], [92.2, 37.2, 1], [311.2, 436.1, 2], [563.4, 794.5, 2]], "BEB_cross_section_Å²": {"10 eV": 0.0217, "12 eV": 0.202, "15 eV": 1.55, "20 eV": 4.32, "30 eV": 8.42, "50 eV": 11.9, "70 eV": 12.8, "100 eV": 12.7, "200 eV": 10.3, "500 eV": 6.19, "1000 eV": 3.79}, "its_peak": {"eV": 79, "Å²": 12.9}, "BEB_rate_coefficient_for_Maxwellian_electrons_m³_per_s": {"kT = 2 eV": {"value": 2.2e-16, "with_the_methods'_highest_and_lowest_ionisation_energies": [2.2e-16, 2.4e-16]}, "kT = 3 eV": {"value": 2.1e-15, "with_the_methods'_highest_and_lowest_ionisation_energies": [2.1e-15, 2.2e-15]}, "kT = 5 eV": {"value": 1.5e-14, "with_the_methods'_highest_and_lowest_ionisation_energies": [1.5e-14, 1.5e-14]}, "kT = 10 eV": {"value": 8.4e-14, "with_the_methods'_highest_and_lowest_ionisation_energies": [8.4e-14, 8.5e-14]}}, "on_G₀W₀'s_levels": {"G₀W₀_levels_[binding_eV,kinetic_eV,electrons,make-up]": [[9.5, 48.2, 1, "56% Cl 3p, 37% Ru 4d"], [10.0, 45.0, 1, "66% Cl 3p, 30% Ru 4d"], [10.2, 45.4, 1, "69% Cl 3p, 30% Ru 4d"], [11.1, 31.6, 1, "77% Cl 3p"], [11.2, 56.2, 1, "70% Ru 4d, 21% Cl 3p"], [11.3, 44.6, 1, "43% Ru 4d, 41% Cl 3p"], [11.8, 22.7, 1, "97% Cl 3p"], [11.8, 31.8, 2, "76% Cl 3p"], [12.0, 26.9, 3, "89% Cl 3p"], [12.0, 58.9, 1, "73% Ru 4d"], [12.9, 42.2, 1, "45% Ru 4d, 44% Cl 3p"], [13.4, 48.5, 2, "61% Ru 4d, 33% Cl 3p"], [13.8, 30.3, 1, "70% Cl 3p, 21% Ru 4d"], [14.3, 38.6, 1, "55% Cl 3p, 38% Ru 4d"], [17.0, 52.2, 4, "59% O 2p, 32% C 2p"], [17.1, 59.7, 2, "33% O 2p, 20% Ru 4d"], [20.0, 67.3, 2, "39% O 2p, 26% C 2s"], [24.5, 15.7, 4, "92% Cl 3s"], [35.8, 79.0, 2, "57% O 2s"], [54.6, 60.4, 3, "99% Ru 4p", "DFT's"], [56.3, 60.3, 3, "99% Ru 4p", "DFT's"], [79.0, 37.5, 2, "97% Ru 4s", "DFT's"], [284.2, 435.3, 2, "99% C 1s", "DFT's"], [526.2, 793.7, 2, "100% O 1s", "DFT's"]], "BEB_cross_section_Å²": {"10 eV": 0.028, "12 eV": 0.474, "15 eV": 2.48, "20 eV": 5.85, "30 eV": 10.6, "50 eV": 14.4, "70 eV": 15.2, "100 eV": 14.9, "200 eV": 12.0, "500 eV": 7.11, "1000 eV": 4.33}, "its_peak": {"eV": 76, "Å²": 15.2}, "BEB_rate_coefficient_for_Maxwellian_electrons_m³_per_s": {"kT = 2 eV": 3.6e-16, "kT = 3 eV": 3.1e-15, "kT = 5 eV": 2.1e-14, "kT = 10 eV": 1.1e-13}, "agreement": "Its first level, at 9.50 eV, is 1% below ωB97M-V's vertical ionisation energy without its spin–orbit shift. Its peak is 18% above that on Hartree–Fock's levels, and its rate at kT = 3 eV is 50% above theirs."}, "in_ωB97M-V": {"dipole_moment_D": 0.07, "mean_polarisability_Å³": 12.1}, "atoms_in_ωB97X-D3(BJ)_Å": "Ru 0.000 0.000 0.000; Cl -0.335 1.021 -1.977; Cl 0.890 -0.951 1.835; C -1.746 -0.217 0.448; O -2.839 -0.353 0.728", "run_times": ["ωB97X-D3(BJ) relaxations of a neutral species, with its vibrations, and its single points in four functionals and with spin–orbit coupling, and its ions at that structure, its Hartree–Fock orbitals and its dipole in small fields, in PySCF (5 atoms): 1,725 s on 4 vCPUs (Intel Xeon).", "ωB97X-D3(BJ) single points of a neutral and its cation, with the neutral's Hartree–Fock orbitals and G0W0 levels, in PySCF (5 atoms): 126 s on 4 vCPUs (Intel Xeon)."]}